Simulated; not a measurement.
{"formula": "RbBaScSi3O9", "space_group": "P2_1/c", "property": "Bader charges", "method": {"name": "r²SCAN, with Bader's analysis of the density", "program": "our DFT code", "known_error": "In our tests on over 100 crystals, our DFT code's and VASP's mean charges of an element differed by 0.01 e in the median, and by about 0.3 e at most, in perchlorates, where our DFT code's match a calculation with all the electrons."}, "notes": ["Sites are numbered by element in the order of the structure's list, and are given only where an element's atoms differ by 0.05 e or more.", "A Bader charge is not an oxidation state: in a salt it's usually smaller, and in an alloy it also counts how the atoms share the space.", "Our own script averages the atoms' charges, and gives any maximum of the density on a bond between two like atoms of a non-metal or metalloid to those atoms.", "The remaining notes are on the crystal's structure and ground state.", "The gap in r²SCAN is typically 20 to 30% too narrow, by our tests."], "values": {"mean_charges_e": {"Rb": 0.88, "Ba": 1.66, "Sc": 2.2, "Si": 3.31, "O": -1.63}, "charges_of_unlike_sites_e": {"O1": -1.7, "O2": -1.7, "O3": -1.6, "O4": -1.59, "O5": -1.59, "O6": -1.6, "O7": -1.7, "O8": -1.6, "O9": -1.58}, "mean_basin_volumes_Å3": {"Rb": 24.8, "Ba": 25.3, "Sc": 8.4, "Si": 2.8, "O": 16.1}}, "structure": {"cell": {"a": 6.97, "b": 10.226, "c": 13.758, "beta": 120.36}, "sites": [["Rb", "4e", 0.1648, 0.0537, 0.4207], ["Ba", "4e", 0.1711, 0.0588, 0.9122], ["Sc", "4e", 0.4777, 0.5039, 0.7343], ["Si", "4e", 0.1155, 0.2482, 0.6229], ["Si", "4e", 0.2503, 0.7465, 0.816], ["Si", "4e", 0.3698, 0.7357, 0.058], ["O", "4e", 0.0092, 0.2478, 0.2067], ["O", "4e", 0.0998, 0.7149, 0.0048], ["O", "4e", 0.1939, 0.1072, 0.1107], ["O", "4e", 0.2408, 0.6297, 0.7364], ["O", "4e", 0.2793, 0.1275, 0.6536], ["O", "4e", 0.3014, 0.6069, 0.295], ["O", "4e", 0.4097, 0.706, 0.9498], ["O", "4e", 0.44, 0.6132, 0.5899], ["O", "4e", 0.4945, 0.1252, 0.352]], "relaxed_in": "r²SCAN", "starting_structure": "a measured one from the Crystallography Open Database"}, "ground_state": {"method": "r²SCAN", "program": "our DFT code", "energy_above_hull_meV_per_atom": 0, "magnetic_order": "none"}, "run_times": {"this_property": ["Our DFT code, r²SCAN single point with Bader charges (60 atoms, 54 k-points): 52 s on 16 vCPUs (AMD EPYC)."]}}